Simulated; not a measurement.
{"series": "MoOCl4* + B* → MoOCl3* + BCl* on Mo(110)", "what_changes": "the layer that covers the face", "about": "These values are gathered from the members' own records, and the series may have further members that aren't given here. A pair of members is compared in the methods that have both. The methods disagree on it if two put it in opposite orders, each by more than any stated margin, and it's otherwise too close to tell if one is within that margin. Signs are counted likewise. A percentage is null where the mean size is within the margin. Agreement between methods doesn't show that they're right.", "quantities": [{"quantity": "the top above the reactants, in eV", "methods_and_checks": ["Plane-wave PAW DFT. rev-vdW-DF2 made the structures and vibrations, from starts that learned potentials proposed, and r²SCAN+rVV10, optB88-vdW and RPBE are single points on those structures. optB88-vdW is close kin to rev-vdW-DF2, so their agreement shows little. RPBE has no dispersion, so it binds large fragments too weakly, to the slab and to each other. A star marks what is adsorbed. Energies are electronic, with no zero-point energy unless they say so. PET-MAD ran with D3 dispersion. A covered cell keeps its whole layer, and no barrier to getting through that is counted. Against 15 barriers of small molecules on Ru, Rh, Ir and NiAl, derived from measurements (three are those of functionals that match molecular beams, one of them RPBE), the mean absolute error was 0.41 eV (46% of the mean size) in rev-vdW-DF2, 0.50 (55%) in r²SCAN+rVV10, 0.35 (39%) in optB88-vdW and 0.16 (18%) in RPBE. On average rev-vdW-DF2 put the 7 from the gas 0.56 eV (77%) too low, the 5 splittings on the surface 0.29 eV (31%) too low and the 3 recombinations 0.28 eV (22%) too high. In rev-vdW-DF2, 29 differences between them of over 0.2 eV (0.87 on average) were 58% off, and 86% had the right sign. So rev-vdW-DF2 missed our pass mark (0.2 eV and 25%, with differences under 50% off and 85% right in sign). RPBE met it. Trends between faces are barely tested. No measured case had a halogen, a precursor or a large ligand, or was on Mo or a silicide. That check is of clean faces. Among spectators only two values were checked, water's binding among O on Ru and CO's barrier to burning among O on Rh (with 0.44 of a layer, against the measured 0.5), and the mean absolute error was 0.18 eV (20% of the mean size) in rev-vdW-DF2, 0.33 (37%) in r²SCAN+rVV10, 0.18 (21%) in optB88-vdW and 0.27 (30%) in RPBE. These are too few for a pass."], "members": [{"member": "none", "rev-vdW-DF2": 0.74, "r²SCAN+rVV10": 0.92, "optB88-vdW": 0.72, "RPBE": 0.68}, {"member": "B*, 26 in the cell, or 23.2 a nm²", "note": "The reactants are still whole on both sides of this saddle, so it only changes how they're bound. Its own record lists doubts.", "rev-vdW-DF2": 1.03, "r²SCAN+rVV10": 1.33, "optB88-vdW": 1.06, "RPBE": 1.51}], "agreement": {"margin": 0.05, "all methods but RPBE": {"on_each_member's_sign": {"agree": 2, "disagree": 0}, "on_each_pair's_order": {"agree": 1, "disagree": 0}}, "all methods": {"on_each_member's_sign": {"agree": 2, "disagree": 0}, "on_each_pair's_order": {"agree": 1, "disagree": 0}}, "r²SCAN+rVV10 against rev-vdW-DF2": {"on_each_member's_sign": {"agree": 2, "disagree": 0}, "on_each_pair's_order": {"agree": 1, "disagree": 0}, "mean_difference": 0.24, "mean_absolute_difference_as_percent_of_the_mean_size": 27.1, "mean_absolute_difference_in_changes_between_members_as_percent_of_their_mean_size": 41.4}, "optB88-vdW against rev-vdW-DF2": {"on_each_member's_sign": {"agree": 2, "disagree": 0}, "on_each_pair's_order": {"agree": 1, "disagree": 0}, "mean_difference": 0.005, "mean_absolute_difference_as_percent_of_the_mean_size": 2.8, "mean_absolute_difference_in_changes_between_members_as_percent_of_their_mean_size": 17.2}, "RPBE against rev-vdW-DF2": {"on_each_member's_sign": {"agree": 2, "disagree": 0}, "on_each_pair's_order": {"agree": 1, "disagree": 0}, "mean_difference": 0.21, "mean_absolute_difference_as_percent_of_the_mean_size": 30.5, "mean_absolute_difference_in_changes_between_members_as_percent_of_their_mean_size": 186.2}}}]}